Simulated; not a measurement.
{"formula": "CuWO4", "space_group": "P-1", "property": "relaxed structure and ground state", "method": {"name": "PBE", "program": "VASP 6.6.1", "in_general": "The crystal is relaxed with density functional theory in VASP, a plane-wave PAW code, using PBE, a GGA functional, with spin. DFT starts from a learned potential's guess (PET-MAD or PET-OMat) where that lies near the starting structure, and from the starting structure too where the guess goes far. A few collinear magnetic orders are tried wherever a moment survives, and the relaxation keeps the starting symmetry unless such an order lowers it. All this is at 0 K, for perfectly ordered crystals, without zero-point energy, spin–orbit coupling, a Hubbard U or long-range dispersion forces. VASP gives the energies, forces and stresses, and our own optimiser moves the atoms and the cell, with the stress corrected for the finite cutoff."}, "values": {"volume_Å3_per_atom": 11.96, "density_g_per_cm3": 7.21, "formation_energy_eV_per_atom": -1.585, "band_gap_eV": 0.75, "least_direct_gap_eV": 0.78, "magnetic_order": "antiferromagnetic", "net_spin_moment_μB_per_formula_unit": 0.0, "largest_atomic_spin_moment_μB": 0.56}, "structure": {"cell": {"a": 4.886, "b": 4.929, "c": 6.104, "alpha": 86.56, "beta": 78.77, "gamma": 85.08}, "sites": [["Cu", "2i", 0.0094, 0.2531, 0.347], ["W", "2i", 0.4774, 0.2578, 0.8337], ["O", "2i", 0.2312, 0.9021, 0.3792], ["O", "2i", 0.257, 0.437, 0.6629], ["O", "2i", 0.2877, 0.9575, 0.9224], ["O", "2i", 0.2913, 0.431, 0.1244]], "relaxed_in": "PBE", "starting_structure": "a measured one from the Crystallography Open Database", "before_relaxation": {"space_group": "P-1", "cell": {"a": 4.71, "b": 4.885, "c": 5.845, "alpha": 88.35, "beta": 82.8, "gamma": 87.49}, "sites": [["Cu", "2i", 0.0065, 0.2445, 0.3392], ["W", "2i", 0.4775, 0.2553, 0.8271], ["O", "2i", 0.2365, 0.9015, 0.3802], ["O", "2i", 0.2527, 0.4255, 0.6433], ["O", "2i", 0.2825, 0.9465, 0.909], ["O", "2i", 0.2845, 0.4271, 0.1222]]}}, "measured": ["Measured at an unlisted temperature: a = 4.710 Å, b = 4.885 Å, c = 5.845 Å, α = 88.35°, β = 82.80° and γ = 87.49° (Schofield et al., Acta Crystallographica B, 1997; COD 2101692). The relaxed volume is 7.7% larger. In the measured cell, the relaxed fractional coordinates put every atom within 0.14 Å of its measured place."], "notes_on_the_results": {"notes": ["Relaxed CuWO₄: space group P-1, 12 atoms in the primitive cell, 11.96 Å³ per atom, 7.21 g/cm³", "Neighbours: Cu has 6 O (4 at 1.93 to 2.00 and 2 at 2.70 Å) [CuO₄ square, angles 81 to 97°; 1 more O at 3.07 Å]. W has 6 O at 1.79 to 2.22 Å [WO₆ octahedron, uneven bonds, angles 73 to 103°]. O1 has 1 W at 1.88 Å and 2 Cu at 1.98 and 2.00 Å. O2 has 1 W at 1.79 Å and 2 Cu at 1.93 and 2.70 Å. O3 has 2 W at 1.81 and 2.22 Å (103° apart) and 1 Cu at 2.70 Å. O4 has 1 Cu at 1.96 Å and 2 W at 2.03 and 2.04 Å. The shortest Cu–Cu distance is 3.02 Å, W–W 3.18 Å and Cu–W 3.47 Å.", "Formation energy: −1.585 eV per atom, from fcc Cu (space group Fm-3m), bcc W (space group Im-3m) and O₂ molecules.", "Magnetism: antiferromagnetic, with no net moment. Spins are opposed in all of the Cu–Cu pairs at 3.02 Å and in none at 3.14 Å. The spins form alternating (1 −1 2) layers, 2.3 Å apart. The moments within atomic spheres, whose radii are about 0.4 of each atom's shortest bond and so grow with it, are Cu ±0.56, O2 ±0.04, O4 ±0.05 μB.", "This is the lowest state found from 23 collinear starts. On the structure relaxed from parallel spins, rougher runs with fewer k-points give the states these energies in meV per Cu, by the share of Cu–Cu pairs that are opposed: this order (all at 2.99 Å, none at 3.14 Å, none at 4.80 Å and all at 4.88 Å), −38; half at 2.99 Å, half at 3.14 Å, half at 4.80 Å and half at 4.88 Å, −34; all at 2.99 Å, all at 3.14 Å, all at 4.80 Å and none at 4.88 Å, −31; none at 2.99 Å, none at 3.14 Å, none at 4.80 Å and all at 4.88 Å, −30; parallel, 0. With each relaxed and with the full k-points, this state lies 39 meV per Cu below parallel spins. The list leaves out further states, from −29 up.", "Band gap (PBE): 0.75 eV, indirect. The least direct gap is 0.78 eV. That is in the zone of the magnetic cell, which is twice as large as the crystal's primitive cell and folds its bands."]}, "run_times": {"this_calculation": ["VASP, PBE single point, 13 runs (12 atoms): from 49 s (72 k-points, light settings) to 4.8 min (144 k-points, spin-polarised) on 16 vCPUs, summing to 30 min.", "VASP, PBE single point, 19 runs (spin-polarised): from 2.2 min (24 atoms, 36 k-points, light settings) to 12 min (48 atoms, 18 k-points, light settings) on 32 vCPUs, summing to 69 min.", "The learned potential PET-OMat, finite-difference Hessian to precondition DFT's relaxation, 4 runs: from 7 s to 12 s (both of those: 12 atoms) on 4 vCPUs, summing to 40 s.", "VASP, PBE relaxation, 3 runs (12 atoms, spin-polarised): from 2.2 min (72 k-points, 2 steps) to 13 min (160 k-points, 5 steps) on 16 vCPUs, summing to 21 min.", "VASP, PBE relaxation (24 atoms, 40 k-points, spin-polarised, 2 steps): 5.2 min on 32 vCPUs (AMD EPYC).", "VASP, PBE single point with band energies (24 atoms, 72 k-points, bands at 282 k-points, spin-polarised): 24 min on 32 vCPUs (AMD EPYC).", "Together these used 66 vCPU-hours."]}}